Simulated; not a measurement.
{"formula": "LaRhCuSi2", "space_group": "I-4m2", "property": "electric field gradients and quadrupole couplings", "method": {"name": "r²SCAN", "program": "dft", "known_error": "In our tests on 74 crystals, 83 quadrupole couplings of various elements lay typically 10% from the measured ones, and within 25% four times in five, though small ones can be far off."}, "notes": ["The gradients are for atoms at rest. Vzz is the tensor's principal value of largest size. A coupling is the size of eQVzz/h, for the isotope's tabulated quadrupole moment Q (Stone, IAEA, INDC(NDS)-0833, 2021)."], "caution": "Some of these results are doubtful; see the notes after them.", "values": {"sites": {"La": {"Vzz_1e21_V_per_m2": -0.67, "asymmetry": 0.0, "isotope": "139La", "quadrupole_coupling_size_MHz": 3.31, "highest_NQR_line_MHz": 0.71}, "Rh": {"Vzz_1e21_V_per_m2": -2.73, "asymmetry": 0.0}, "Cu": {"Vzz_1e21_V_per_m2": 1.34, "asymmetry": 0.0, "Vzz_axis": "along c", "isotope": "63Cu", "quadrupole_coupling_size_MHz": 7.13, "highest_NQR_line_MHz": 3.56}, "Si": {"Vzz_1e21_V_per_m2": 2.42, "asymmetry": 0.75}}}, "structure": {"cell": {"a": 4.182, "c": 9.938}, "sites": [["La", "2a", 0, 0, 0], ["Rh", "2c", 0, 0.5, 0.25], ["Cu", "2d", 0, 0.5, 0.75], ["Si", "4e", 0, 0, 0.3741]], "relaxed_in": "r²SCAN", "starting_structure": "a calculated one from the Alexandria database"}, "ground_state": {"method": "r²SCAN", "program": "dft", "energy_above_hull_meV_per_atom": 76, "magnetic_order": "none"}, "notes_on_the_results": {"notes": ["By Löwdin's projections, Cu's d orbitals hold 9.67 electrons, and dxy + dx²−y² − (dxz + dyz)/2 − dz² is +0.02, with z along the axis of Vzz. These counts move charge from anions to cations, so they compare only between sites with like neighbours, and to about 0.03 electron. A positive imbalance makes Vzz more positive, but uneven p orbitals, which aren't counted, often outweigh it.", "At La, Rh and Si, a coarser mesh of k-points may change the gradient by up to a quarter, or by 0.04 × 10²¹ V/m² where it is small."]}, "run_times": {"this_property": ["r²SCAN single point with electric field gradients, 2 runs (5 atoms): 18 s (2,025 k-points) and 48 s (4,500 k-points) on 4 vCPUs (AMD EPYC).", "r²SCAN single point (5 atoms, 972 k-points): 14 s on 4 vCPUs (AMD EPYC).", "Together these used 5.3 vCPU-minutes."]}}